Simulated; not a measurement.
{"formula": "Ta3Si", "space_group": "I-4", "property": "electric field gradients and quadrupole couplings", "method": {"name": "r²SCAN", "program": "dft", "known_error": "In our tests on 74 crystals, 83 quadrupole couplings of various elements lay typically 10% from the measured ones, and within 25% four times in five, though small ones can be far off."}, "notes": ["The gradients are for atoms at rest. Vzz is the tensor's principal value of largest size. A coupling is the size of eQVzz/h, for the isotope's tabulated quadrupole moment Q (Stone, IAEA, INDC(NDS)-0833, 2021). A site's number counts its element's sites in the structure's order.", "Spin–orbit coupling is left out, which can move the gradients at and beside Ta. In our tests it moved some heavy elements' by next to nothing, and Bi's in Bi₂Se₃ by over half."], "caution": "Some of these results are doubtful; see the notes after them.", "structure": {"cell": {"a": 10.256, "c": 5.116}, "sites": [["Ta", "8g", 0.019, 0.1419, 0.2415], ["Ta", "8g", 0.0841, 0.6006, 0.0144], ["Ta", "8g", 0.1864, 0.716, 0.497], ["Si", "8g", 0.0311, 0.2083, 0.7347]], "relaxed_in": "r²SCAN", "starting_structure": "a guess, made by putting other elements into another crystal's structure, and relaxing or resizing it with learned potentials"}, "values": {"sites": {"Ta1": {"Vzz_1e21_V_per_m2": -23.7, "asymmetry": 0.5, "Vzz_axis": "at 56° to its shortest bond (to Si)", "isotope": "181Ta", "quadrupole_coupling_size_MHz": 1820, "highest_NQR_line_MHz": 380}, "Ta2": {"Vzz_1e21_V_per_m2": 12.8, "asymmetry": 0.99, "isotope": "181Ta", "quadrupole_coupling_size_MHz": 983, "highest_NQR_line_MHz": 188}, "Ta3": {"Vzz_1e21_V_per_m2": -17.4, "asymmetry": 0.66, "Vzz_axis": "at 71° to its shortest bond (to Si)", "isotope": "181Ta", "quadrupole_coupling_size_MHz": 1333, "highest_NQR_line_MHz": 273}, "Si": {"Vzz_1e21_V_per_m2": 2.33, "asymmetry": 0.23}}}, "ground_state": {"method": "r²SCAN", "program": "dft", "energy_above_hull_meV_per_atom": 27, "magnetic_order": "none"}, "notes_on_the_results": {"notes": ["By Löwdin's projections, Ta1's d orbitals hold 4.15 electrons, and dxy + dx²−y² − (dxz + dyz)/2 − dz² is −0.15, with z along the axis of Vzz; Ta2's d orbitals hold 4.06 electrons, and dxy + dx²−y² − (dxz + dyz)/2 − dz² is +0.07, with z along the axis of Vzz; Ta3's d orbitals hold 4.09 electrons, and dxy + dx²−y² − (dxz + dyz)/2 − dz² is −0.07, with z along the axis of Vzz. These counts move charge from anions to cations, so they compare only between sites with like neighbours, and to about 0.03 electron. A positive imbalance makes Vzz more positive, but uneven p orbitals, which aren't counted, often outweigh it.", "At Si, a coarser mesh of k-points may change the gradient by up to a quarter, or by 0.04 × 10²¹ V/m² where it is small.", "Where the asymmetry is near 1, Vzz's sign and axis say little.", "The remaining notes are on the crystal's structure and ground state.", "The crystal lies 27 meV per atom above another structure of this formula, one from the Materials Project in space group P4_2/n."]}, "run_times": {"this_property": ["r²SCAN single point with electric field gradients, 2 runs (16 atoms): 13 s (320 k-points) and 17 s (1,029 k-points) on 16 vCPUs (AMD EPYC).", "r²SCAN single point (16 atoms, 320 k-points): 18 s on 16 vCPUs (AMD EPYC).", "Together these used 13 vCPU-minutes."]}}